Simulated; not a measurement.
{"formula": "CoZn2Al6", "space_group": "P-62m", "property": "relaxed structure and formation energy", "method": {"name": "r²SCAN", "program": "dft", "known_error": "On magnetic metals in our tests, it missed measured formation enthalpies by 0.08 eV per atom and volumes by 2% on average. Its competing phases and elements may have used any of our builds. Put on one zero, their energies agreed within 0.13 meV per atom in nine of ten, but about one magnetic run in fifty ended in another state."}, "notes": ["A learned potential took the relaxation's first steps, and DFT finished it. No distortion of lower symmetry was looked for, except any that an order of spins or orbitals brings, so the crystal may be unstable against one.", "The hull is built from a list of measured and predicted phases of these elements, in the same method. Most of those were relaxed by a learned potential and then loosely by DFT, which in a few left the potential's cell as it was.", "In our tests the cohesive energies of 22 transition metals missed by 0.4 eV per atom on average, and a compound carries its elements' errors in proportion.", "The states at the Fermi level are averaged over about 0.1 eV.", "A label such as Al1 counts that element's sites, in the structure's order.", "The formation energy is relative to ferromagnetic fcc Co (lower in r²SCAN than its usual form), hcp Zn and fcc Al.", "Our list of phases has no other structure of this formula, so none was compared.", "r²SCAN puts the magnetic metals Cr, Fe and Co too low in energy beside many of their compounds, so one that has been made can seem unstable, most of all where that element is among its competing phases. In our tests, the formation energies of CoSb, Co₂P, Zr₂Co, HfCo₂, FeGe, FeSi and Cr₃Si lay about 0.1 to 0.2 eV per atom above measured ones, but those of Pt's alloys with Cr or Fe (CrPt₃, FePt, FePt₃ and Fe₃Pt) lay about as far below.", "r²SCAN can give a metal moments that are too large, or that the real one lacks, and can choose the wrong order."], "caution": "Some of these results are doubtful; see the notes after them.", "values": {"formation_energy_eV_per_atom": -0.098, "energy_above_hull_meV_per_atom": 75, "cohesive_energy_eV_per_atom": 3.34, "band_gap_eV": 0.0, "states_at_fermi_level_per_eV_per_atom": 0.32, "unenhanced_sommerfeld_coefficient_mJ_per_K2_per_mol_of_atoms": 0.76, "density_g_per_cm3": 4.41, "volume_Å3_per_atom": 14.7, "magnetic_order": "ferromagnetic", "kind_of_order_is_decided_in_this_method": false, "net_moment_μB_per_formula_unit": 0.44, "dimensions_of_bonding": 3, "is_polar": false, "nearest_neighbours_Å": {"Co–Al": 2.43, "Zn–Al": 2.61}, "neighbours": {"Co": "9 Al (6 at 2.43 and 3 at 2.57 Å)", "Zn": "9 Al (3 at 2.61 and 6 at 2.72 Å) and 2 Zn at 3.09 Å", "Al1": "1 Co at 2.57 Å, 4 Zn at 2.72 Å and 8 Al (4 at 2.77, 2 at 3.01 and 2 at 3.09 Å)", "Al2": "2 Co at 2.43 Å, 2 Zn at 2.61 Å and 8 Al (4 at 2.77, 2 at 3.01 and 2 at 3.09 Å)"}, "shortest_distances_of_other_pairs_Å": {"Co–Co": 3.09}, "lowest_mixture_of_other_formulas": [{"formula": "Co2Al9", "space_group": "P2_1/c", "share_of_atoms": 0.611, "formation_energy_eV_per_atom": -0.283, "structure_is_from": "the Materials Project"}, {"formula": "Zn", "share_of_atoms": 0.222}, {"formula": "Al", "share_of_atoms": 0.167}], "energy_above_that_mixture_meV_per_atom": 75}, "structure": {"cell": {"a": 7.026, "c": 3.094}, "sites": [["Co", "1a", 0, 0, 0], ["Zn", "2d", "1/3", "2/3", 0.5], ["Al", "3f", 0.3658, 0, 0], ["Al", "3g", 0.7333, 0, 0.5]], "relaxed_in": "r²SCAN", "before_relaxation": {"source": "a calculated one from the Alexandria database", "space_group": "P-62m", "cell": {"a": 7.074, "c": 3.162}, "sites": [["Co", "1a", 0, 0, 0], ["Zn", "2d", "1/3", "2/3", 0.5], ["Al", "3f", 0.365, 0, 0], ["Al", "3g", 0.7357, 0, 0.5]]}}, "notes_on_the_results": {"notes": ["The magnetic order is undecided, since the lowest states are too close to rank with confidence."]}, "run_times": {"relaxation_and_ground_state": ["The learned potential PET-OMat, first guess at the structure, which DFT may not use (9 atoms): 8 s on 4 vCPUs (Intel Xeon).", "r²SCAN single point, 8 runs: from 9 s (9 atoms, 300 k-points, light settings) to 42 s (9 atoms, 768 k-points, spin-polarised) on 4 vCPUs (Intel Xeon), summing to 2.8 min.", "r²SCAN single point, 5 runs (spin-polarised): from 17 s (18 atoms, 216 k-points, light settings) to 2.6 min (36 atoms, 144 k-points, light settings) on 16 vCPUs (Intel Xeon), summing to 4.3 min.", "r²SCAN relaxation, 4 runs (spin-polarised): from 14 s (9 atoms, 324 k-points, 6 steps) to 57 s (18 atoms, 384 k-points, 6 steps) on 16 vCPUs (Intel Xeon), summing to 1.9 min.", "r²SCAN single point with band energies (9 atoms, 768 k-points, bands at 172 k-points, spin-polarised): 29 s on 16 vCPUs (Intel Xeon).", "Together these used 2.0 vCPU-hours."]}}